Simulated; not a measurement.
{"formula": "Li4Al3Ge3O12Br", "space_group": "P-43n", "property": "dielectric response", "method": {"name": "r²SCAN perturbation theory, at 0 K", "program": "dft", "known_error": "In our tests against measurements, in r²SCAN, electronic permittivities of main-group and closed-shell compounds were typically 4% too high (65 crystals), and static ones under 20 were 4% off (85, mostly measured at room temperature)."}, "notes": ["The indices and the reflectance, at normal incidence, hold well below the gap and above the vibrations, and the polarisability is by Clausius and Mossotti's relation.", "Tensors have x along a and y in the plane of a and b, and a Born tensor is that of the atom at its site's listed position, with a row for each direction of the field.", "The listed frequencies are harmonic, at Γ and transverse, with each degenerate set given once. Stability away from Γ wasn't calculated.", "The static permittivity is for a cell that keeps its shape, so it leaves out any part from a piezoelectric strain.", "The remaining notes are on the crystal's structure and ground state.", "The gap in r²SCAN is typically 20 to 30% too narrow, by our tests."], "values": {"static_permittivity": 5.34, "electronic_permittivity": 2.56, "ionic_permittivity": 2.78, "refractive_index": 1.6, "principal_refractive_indices": [1.6, 1.6, 1.6], "birefringence": 0.0, "reflectance_below_the_gap": 0.053, "electronic_polarisability_Å3_per_formula_unit": 26.4, "static_permittivity_tensor": [[5.34, 0, 0], [0, 5.34, 0], [0, 0, 5.34]], "electronic_permittivity_tensor": [[2.56, 0, 0], [0, 2.56, 0], [0, 0, 2.56]], "born_charges_e": [{"site": "Li", "mean": 1.07, "tensor": [[1.07, -0.02, 0.05], [0.05, 1.07, -0.02], [-0.02, 0.05, 1.07]]}, {"site": "Al", "mean": 2.59, "tensor": [[2.93, 0, 0], [0, 2.43, 0.39], [0, -0.39, 2.43]]}, {"site": "Ge", "mean": 3.06, "tensor": [[3.31, 0, 0], [0, 2.94, -0.21], [0, 0.21, 2.94]]}, {"site": "O", "mean": -1.69, "tensor": [[-1.48, 0.11, 0.05], [0.12, -1.82, -0.59], [-0.07, -0.59, -1.76]]}, {"site": "Br", "mean": -1.02}], "infrared_active_frequencies_cm-1": [76, 106, 152, 170, 248, 267, 278, 319, 352, 365, 408, 419, 626, 657, 682, 811, 818, 830], "permittivity_that_each_adds": [0.32, 0.0, 0.0, 0.02, 0.0, 0.23, 0.38, 0.12, 0.02, 0.61, 0.09, 0.23, 0.0, 0.22, 0.09, 0.03, 0.42, 0.0], "other_optical_frequencies_cm-1": [68, 124, 130, 151, 152, 168, 207, 232, 249, 256, 270, 270, 294, 311, 324, 340, 340, 387, 394, 406, 427, 470, 471, 535, 545, 547, 601, 615, 666, 684, 793, 828, 853, 864, 874, 905, 913], "highest_polar_longitudinal_frequency_cm-1": 908}, "structure": {"cell": {"a": 8.645}, "sites": [["Li", "8e", 0.1791, 0.1791, 0.1791], ["Al", "6c", 0.25, 0.5, 0], ["Ge", "6d", 0.25, 0, 0.5], ["O", "24i", 0.0971, 0.3621, 0.6384], ["Br", "2a", 0, 0, 0]], "relaxed_in": "r²SCAN", "starting_structure": "a calculated one from the Materials Project"}, "ground_state": {"method": "r²SCAN", "program": "dft", "energy_above_hull_meV_per_atom": 2, "magnetic_order": "none"}, "notes_on_the_results": {"notes": ["Of the 2.78 that the ions add to the mean permittivity, 0.61 comes from the vibration at 365 cm⁻¹ (kinetic energy 40% O, 25% Li, 20% Ge and 15% Al), 0.42 from that at 818 cm⁻¹ (81% O and 14% Al) and 0.38 from that at 278 cm⁻¹ (78% O and 13% Ge). The lowest vibration that adds 0.1 or more is at 76 cm⁻¹ (85% Br), and adds 0.32. The polar vibrations' mean frequency, weighted by what each adds and taken over inverse squares, is 194 cm⁻¹.", "The lowest optical vibration's kinetic energy is 97% Br, and the highest one's 80% O and 20% Al."]}, "run_times": {"this_property": ["r²SCAN DFPT Γ-point phonons, permittivity and Born charges with their ground state (46 atoms, 3×3×3 k-mesh, further k-points of its own for the field's response): 92 s on 16 vCPUs (AMD EPYC)."]}}